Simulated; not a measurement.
{"formula": "NiCuGe", "space_group": "P4/nmm", "property": "relaxed structure and formation energy", "method": {"name": "r²SCAN", "program": "dft", "known_error": "On alloys and other crystals with few anions or none in our tests, it missed measured formation enthalpies by 0.05 eV per atom and volumes by 1.5% on average. Its competing phases and elements may have used any of our builds. Put on one zero, their energies agreed within 0.13 meV per atom in nine of ten, but about one magnetic run in fifty ended in another state."}, "notes": ["A learned potential took the relaxation's first steps, and DFT finished it. No distortion of lower symmetry was looked for, except any that an order of spins or orbitals brings, so the crystal may be unstable against one.", "The hull is built from a list of measured and predicted phases of these elements, in the same method. Most of those were relaxed by a learned potential and then loosely by DFT, which in a few left the potential's cell as it was.", "In our tests the cohesive energies of 22 transition metals missed by 0.4 eV per atom on average, and a compound carries its elements' errors in proportion.", "The states at the Fermi level are averaged over about 0.1 eV.", "The formation energy is relative to ferromagnetic fcc Ni, fcc Cu and diamond Ge.", "Our list of phases has no other structure of this formula, so none was compared."], "caution": "Some of these results are doubtful; see the notes after them.", "structure": {"origin_choice": 2, "cell": {"a": 3.659, "c": 5.794}, "sites": [["Ni", "2a", 0.75, 0.25, 0], ["Cu", "2c", 0.25, 0.25, 0.3119], ["Ge", "2c", 0.25, 0.25, 0.7276]], "relaxed_in": "r²SCAN", "before_relaxation": {"source": "a calculated one from the Alexandria database", "space_group": "P4/nmm", "origin_choice": 2, "cell": {"a": 3.683, "c": 5.899}, "sites": [["Ni", "2a", 0.75, 0.25, 0], ["Cu", "2c", 0.25, 0.25, 0.3129], ["Ge", "2c", 0.25, 0.25, 0.7262]]}}, "values": {"formation_energy_eV_per_atom": -0.084, "energy_above_hull_meV_per_atom": 92, "cohesive_energy_eV_per_atom": 4.23, "band_gap_eV": 0.0, "states_at_fermi_level_per_eV_per_atom": 0.58, "unenhanced_sommerfeld_coefficient_mJ_per_K2_per_mol_of_atoms": 1.36, "density_g_per_cm3": 8.34, "volume_Å3_per_atom": 12.93, "magnetic_order": "none", "dimensions_of_bonding": 3, "is_polar": false, "nearest_neighbours_Å": {"Cu–Ge": 2.41, "Ni–Ge": 2.42}, "neighbours": {"Ni": "4 Ge at 2.42 Å, 4 Cu at 2.57 Å and 4 Ni at 2.59 Å [cuboctahedron]", "Cu": "5 Ge (1 at 2.41 and 4 at 2.60 Å) and 4 Ni at 2.57 Å", "Ge": "5 Cu (1 at 2.41 and 4 at 2.60 Å) and 4 Ni at 2.42 Å"}, "shortest_distances_of_other_pairs_Å": {"Cu–Cu": 3.38, "Ge–Ge": 3.66}, "lowest_mixture_of_other_formulas": [{"formula": "NiGe", "space_group": "Pnma", "share_of_atoms": 0.667, "formation_energy_eV_per_atom": -0.263, "structure_is_from": "the Materials Project"}, {"formula": "Cu", "share_of_atoms": 0.333}], "energy_above_that_mixture_meV_per_atom": 92}, "notes_on_the_results": {"notes": ["In a separate calculation of its elastic constants at 0 K, a strain lowered the structure's energy, so it came out mechanically unstable. These values are for it undistorted.", "No lower state came from starting with parallel or opposed spins."]}, "run_times": {"relaxation_and_ground_state": ["The learned potential PET-OMat, first guess at the structure, which DFT may not use (6 atoms): 9 s on 4 vCPUs (AMD EPYC).", "r²SCAN single point, 13 runs: from 6 s (6 atoms, 384 k-points, light settings) to 31 s (12 atoms, 192 k-points, spin-polarised, light settings) on 4 vCPUs (Intel Xeon), summing to 3.3 min.", "r²SCAN relaxation (6 atoms, 490 k-points, 6 steps): 19 s on 4 vCPUs (Intel Xeon).", "r²SCAN relaxation (6 atoms, 1,210 k-points, 6 steps): 13 s on 16 vCPUs (Intel Xeon).", "r²SCAN single point with band energies (6 atoms, 576 k-points, bands at 260 k-points): 19 s on 4 vCPUs (Intel Xeon).", "Together these used 20 vCPU-minutes."]}}